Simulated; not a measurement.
{"material": "amorphous Sb₂₂S₇₈", "nominal_atomic_percent": {"S": 78.0, "Sb": 22.0}, "how_its_cells_were_made": "A learned potential (a NEP) cooled 6 melts of about 100 atoms (starting temperature 1200 K) at 0.7 K/ps, under 0.3 GPa, and another, PET-MAD, annealed them. VASP, in r²SCAN+rVV10 without spin, then relaxed each glass's atoms and volume at 0 K. The melts were cooled under a load, which was chosen to bring six trial glasses near their measured densities. So fast a quench leaves more disorder than a real glass has, and the composition may really crystallise or unmix.", "cell": "Number 5 of 6. One cell's values scatter about the glass's.", "atoms_in_the_cell": {"S": 78, "Sb": 22}, "structure": {"method": "A learned potential's quench, last relaxed in r²SCAN+rVV10 by our DFT code.", "cubic_cell_side_angstrom": 13.918, "positions_angstrom": {"S": [[13.46, 7.91, 5.21], [7.01, 10.23, 0.76], [11.7, 10.66, 9.26], [9.5, 9.0, 7.22], [9.59, 4.26, 12.75], [9.73, 7.13, 4.42], [13.46, 5.41, 2.06], [9.57, 10.58, 5.92], [5.52, 1.24, 7.29], [7.24, 7.08, 12.98], [9.17, 4.69, 6.75], [11.13, 1.95, 8.66], [1.98, 0.24, 7.35], [13.36, 1.77, 8.82], [6.62, 10.68, 11.47], [5.49, 12.02, 7.5], [9.37, 12.62, 13.14], [7.57, 10.59, 9.6], [3.29, 5.28, 2.25], [3.31, 10.28, 12.99], [3.94, 13.52, 11.82], [1.84, 1.16, 0.11], [6.04, 7.38, 3.62], [10.52, 13.64, 2.2], [9.88, 7.1, 10.42], [4.09, 4.98, 12.66], [0.72, 4.54, 10.62], [1.42, 10.03, 8.47], [8.39, 2.94, 6.98], [12.25, 6.04, 0.53], [1.0, 4.81, 5.12], [7.57, 8.3, 7.14], [0.25, 1.43, 1.33], [4.16, 2.42, 10.28], [0.8, 11.5, 1.43], [1.7, 7.38, 13.86], [2.46, 9.55, 6.75], [7.41, 1.15, 11.08], [3.25, 3.29, 2.89], [6.88, 4.83, 10.16], [11.48, 9.77, 2.91], [6.38, 2.27, 3.65], [10.81, 12.31, 0.67], [5.27, 6.23, 7.14], [10.32, 3.12, 9.97], [13.63, 11.38, 5.72], [4.76, 2.28, 2.08], [7.84, 5.22, 1.83], [5.49, 10.56, 4.2], [4.37, 2.49, 6.24], [10.69, 13.83, 9.15], [13.21, 13.2, 11.43], [1.66, 0.29, 4.06], [5.75, 3.58, 4.97], [4.85, 8.65, 4.66], [9.1, 12.71, 3.4], [12.71, 12.9, 4.65], [9.88, 8.66, 11.8], [1.12, 1.16, 5.81], [10.19, 2.81, 4.16], [8.21, 1.82, 0.73], [13.44, 8.07, 10.87], [12.83, 2.91, 12.64], [7.23, 13.22, 2.75], [1.47, 6.76, 8.37], [12.73, 0.57, 5.84], [5.78, 13.41, 6.09], [0.78, 11.84, 11.89], [9.03, 1.7, 5.32], [7.35, 12.27, 8.56], [10.96, 9.1, 1.0], [12.35, 5.07, 7.63], [12.54, 1.37, 0.03], [12.6, 8.09, 0.35], [4.03, 7.93, 10.78], [1.79, 10.54, 2.9], [4.29, 12.65, 1.63], [3.88, 5.76, 5.83]], "Sb": [[4.25, 10.41, 10.74], [7.58, 6.47, 5.47], [2.1, 11.84, 5.11], [4.76, 10.22, 1.81], [1.53, 5.03, 0.51], [0.73, 4.36, 8.14], [12.57, 5.58, 5.17], [7.36, 7.24, 10.51], [9.18, 9.43, 3.72], [12.01, 9.9, 11.65], [9.41, 1.68, 12.45], [4.37, 4.87, 10.2], [13.23, 8.57, 8.51], [1.73, 7.09, 5.96], [5.31, 1.61, 12.31], [9.67, 3.66, 1.58], [0.68, 2.11, 11.07], [7.02, 12.61, 0.29], [13.0, 12.88, 8.92], [7.2, 4.65, 13.37], [4.11, 7.42, 13.22], [2.51, 12.6, 13.72]]}}, "density": {"method": "The volume that VASP's r²SCAN+rVV10 gave after the learned potential's quench.", "known_error": "It was about 4% under the measured density in 32 chalcogenide glasses and films.", "g_per_cm3": 3.19}, "thermal_conductivity": {"method": "Calculated by the harmonic theory of Allen and Feldman, in r²SCAN+rVV10 without spin, by our plane-wave PAW DFT code. That relaxed the cell's atoms again at its volume, to 0.003 eV/Å, and found its force constants by perturbation theory, at 300 eV and Γ. They were interpolated to 4×4×4 wavevectors. The long-ranged forces of the Born charges are left out in this cell, where the filled and empty levels at that k-point, which may be a defect's, lie within 0.5 eV, and the levels there are smeared by 0.05 eV. A mode's diffusivity sums its couplings to the others by the heat flux, and we gave that sum's delta function a Gaussian's standard deviation of 0.52 meV, which is four spacings of the lower half of the modes. The modes have Bose–Einstein statistics, and the structure is frozen at every temperature. Anharmonicity, the long free paths of sound waves, any electrons' heat and a film's interfaces are left out.", "known_error": "It usually reads low, and it failed its check on changes. For about 35 chalcogenide glasses and films at room temperature, it gave a median of about 0.75 of the measured value, and 0.6 to 1.15 for eight in ten. Most bulk selenides read about 0.7, as did Ge₂Sb₂Te₅, the best-measured film, while one laboratory's films and two Te-rich glasses mostly read high. It followed the changes among bulk Ge–Ga–Se glasses, but among like tellurides it did worse than assuming none. Other temperatures are unchecked, and many such glasses soften or crystallise below 600 K.", "cautions": ["Some of these results are doubtful; see the notes after them."], "at_300_k_w_per_m_k": 0.173, "along_x_y_and_z_at_300_k_w_per_m_k": [0.153, 0.197, 0.167], "by_temperature_w_per_m_k": {"100 K": 0.148, "150 K": 0.161, "200 K": 0.167, "250 K": 0.171, "300 K": 0.173, "400 K": 0.175, "500 K": 0.176, "600 K": 0.176}, "notes_on_the_results": {"cautions": ["In this cell, some interpolated modes away from Γ are imaginary, and are left out."]}}, "run_times": ["r²SCAN+rVV10 relaxation, perturbation theory and Allen–Feldman sums in our DFT code (100 atoms): 739 s on 16 vCPUs (AMD EPYC)."]}